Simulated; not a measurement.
{"stack": "Al₂O₃ on cation-terminated In₀.₅Ga₀.₅As(001)", "model": "The clean cell has 262 atoms and is 11.8 × 11.7 Å in the plane. It repeats 19 Å of In₀.₅Ga₀.₅As and 13 Å of amorphous Al₂O₃, with no vacuum. The cell is a periodic stack of 19 Å of In₀.₅Ga₀.₅As(001), at its own r²SCAN lattice in the plane, and 13 Å of amorphous Al₂O₃, of about 3.2 g/cm³. The alloy is ordered, with In and Ga in alternate planes that are normal to the interface. The channel's two faces have 19 In–O, 14 Ga–O and 2 Ga–H bonds. The film has just enough oxygen to close every shell. The learned potentials NEP89 and PET-MAD melted the film and cooled it over about 140 ps, with restraints that kept the faces' chosen bonds, the layers and a small dipole, and kept it from crystallising. It was chosen from several such quenches for a clean gap and a weak field in the channel, in r²SCAN. r²SCAN made and undid 12 defects in it, to let it settle, and relaxed its atoms and its period. A real interface has many local structures, and this is only one model. The disorder of so small a cell leaves a built-in field of about 0.5 V/nm in the film, in HSE06, which shifts its levels with depth.", "method": "Plane-wave PAW DFT, with waves that fade out about a cutoff of 510 eV and end at 561, the one k-point (¼, ¼, ¼) and 0.01 eV of Gaussian smearing. The meta-GGA r²SCAN and the screened hybrid HSE06 each relaxed all the atoms, at a fixed lattice. A layer's band edges are calculated apart, in the same functional on a k-mesh, and lined up by the potential at its inner atoms. They are the bulk material's, and lack a thin layer's confinement, though a monolayer's are those of the lone sheet. A crystal's have r²SCAN's shift from spin–orbit coupling, which nothing else has, and a glass's lie in the tails of its bands. The edges of In₀.₅Ga₀.₅As are its own crystal's, unstrained, over the whole zone and with r²SCAN's shift from spin–orbit coupling. The edges of amorphous Al₂O₃ are the mean highest filled and lowest empty levels of 6 bulk cells of about 110 atoms. They lie in its bands' tails, lack spin–orbit coupling, and in HSE06 scatter by 0.16 and 0.10 eV. Learned potentials quenched those cells, which were picked from more for a low energy and a wide gap, and DFT relaxed them.", "known_errors": "Against 36 measured valence offsets at insulators, HSE06 was 0.73 eV off on average (36% of their size), mostly too low. That missed our marks, but beat predicting no change between like cases. Against 21 measured barriers for electrons, counted from either edge of the channel, HSE06 was 0.62 eV off on average (19% of their size). That missed our marks, but beat predicting no change between like cases. Laboratories differ by over 1 eV on several of these pairs, and many samples have an interlayer that these stacks lack. This stack's HSE06 barrier for holes from In₀.₅Ga₀.₅As into amorphous Al₂O₃, as a mean over its interfaces, is 0.50 eV (19%) under one laboratory's measurement. This stack's HSE06 barrier for electrons from the valence edge of In₀.₅Ga₀.₅As into amorphous Al₂O₃, as a mean over its interfaces, is 0.08 eV (2%) under the median of 2 laboratories' measurements. So small an interface with a glass has a dipole of its own: over the unstrained models of SiO₂ on Si(001), HSE06's barrier for holes runs from 3.4 to 4.1 eV, a range of 18%. G₀W₀'s edges aren't shown to be better than the hybrids'. It has no vertex terms or vibrations, its gap of Si is 1.41 eV, or 26% over the 1.12 measured at room temperature, and a start from r²SCAN made seven crystals' gaps 6 to 15% narrower.", "band_offsets": [{"at": "interface 1, the upper cation-terminated (001) face of In₀.₅Ga₀.₅As under Al₂O₃", "from": "In₀.₅Ga₀.₅As", "into": "amorphous Al₂O₃", "barrier for holes, eV": {"HSE06": 2.36, "HISS": 2.87, "TASK": 1.89, "r²SCAN": 1.74}, "barrier for electrons, eV": {"HSE06": 2.56, "HISS": 2.8, "TASK": 3.4, "r²SCAN": 2.44}}, {"at": "interface 2, the lower cation-terminated (001) face of In₀.₅Ga₀.₅As under Al₂O₃", "from": "In₀.₅Ga₀.₅As", "into": "amorphous Al₂O₃", "barrier for holes, eV": {"HSE06": 1.93, "HISS": 2.41, "TASK": 1.46, "r²SCAN": 1.32}, "barrier for electrons, eV": {"HSE06": 2.99, "HISS": 3.25, "TASK": 3.83, "r²SCAN": 2.86}}], "layers": [{"material": "In₀.₅Ga₀.₅As", "heights_angstrom": [-0.2, 18.5], "bulk_gap_eV": {"HSE06": 0.52, "HISS": 0.84, "TASK": 0.83, "r²SCAN": 0.19}, "the edges' shifts by G₀W₀ from HSE06, in the bulk crystal, eV": {"valence": -0.53, "conduction": -0.38}, "HSE06's slope of an electron's energy along z, eV/nm, by a fit that is drawn towards zero where the sites scatter": -0.06}, {"material": "amorphous Al₂O₃", "heights_angstrom": [18.5, 31.2], "bulk_gap_eV": {"HSE06": 5.44, "HISS": 6.51, "TASK": 6.12, "r²SCAN": 4.37}, "HSE06's slope of an electron's energy along z, eV/nm, by a fit that is drawn towards zero where the sites scatter": 0.43}], "this_cell's_own_gap_at_its_k_point_eV": {"HSE06": 1.95, "HISS": 2.24, "TASK": 2.09, "r²SCAN": 1.55}, "structure_in_HSE06": {"lattice_angstrom": [[11.849, 0.0, 0.0], [0.0, 11.745, 0.0], [0.427, 0.587, 31.418]], "symbols": ["In", "Ga", "In", "Ga", "In", "Ga", "In", "Ga", "As", "As", "As", "As", "As", "As", "As", "As", "In", "Ga", "In", "Ga", "In", "Ga", "In", "Ga", "As", "As", "As", "As", "As", "As", "As", "As", "In", "Ga", "In", "Ga", "In", "Ga", "In", "Ga", "As", "As", "As", "As", "As", "As", "As", "As", "In", "Ga", "In", "Ga", "In", "Ga", "In", "Ga", "As", "As", "As", "As", "As", "As", "As", "As", "In", "Ga", "In", "Ga", "In", "Ga", "In", "Ga", "As", "As", "As", "As", "As", "As", "As", "As", "In", "Ga", "In", "Ga", "In", "Ga", "In", "Ga", "As", "As", "As", "As", "As", "As", "As", "As", "In", "Ga", "In", "Ga", "In", "Ga", "In", "Ga", "O", "O", "O", "O", "O", "O", "O", "O", "O", "H", "O", "O", "O", "O", "O", "O", "O", "H", "O", "O", "O", "O", "O", "O", "O", "Al", "O", "O", "O", "O", "Al", "O", "O", "Al", "O", "Al", "O", "Al", "Al", "Al", "Al", "O", "Al", "Al", "O", "O", "Al", "Al", "O", "Al", "O", "O", "Al", "O", "O", "O", "Al", "O", "Al", "O", "O", "Al", "O", "Al", "O", "Al", "O", "Al", "O", "Al", "O", "O", "Al", "O", "Al", "Al", "Al", "O", "O", "O", "O", "O", "Al", "Al", "O", "Al", "O", "O", "Al", "O", "Al", "Al", "Al", "O", "Al", "O", "O", "Al", "O", "O", "O", "Al", "Al", "Al", "O", "Al", "O", "O", "Al", "O", "O", "O", "O", "Al", "O", "Al", "Al", "Al", "Al", "O", "Al", "Al", "O", "O", "O", "O", "O", "O", "Al", "Al", "O", "O", "Al", "O", "O", "O", "Al", "Al", "O", "Al", "Al", "Al", "Al", "Al", "O", "O", "O", "Al", "O", "O", "O", "O", "O", "Al", "O", "O", "O", "O"], "positions_angstrom": [[0.5, 0.1, 0.08], [2.67, 3.3, 0.24], [-0.43, 6.61, 0.27], [2.93, 9.16, 0.85], [6.15, 0.05, 0.46], [9.09, 3.13, 0.08], [6.51, 5.64, 0.03], [8.97, 9.27, 0.84], [1.7, 1.67, 1.84], [4.4, 4.73, 1.53], [1.55, 7.47, 1.82], [4.45, 10.62, 2.01], [7.66, 1.81, 1.66], [10.27, 4.7, 1.65], [7.54, 7.46, 1.76], [10.56, 10.77, 1.88], [0.06, 3.22, 3.12], [3.03, 0.34, 3.4], [0.1, 9.11, 3.32], [3.12, 6.08, 3.19], [5.95, 3.26, 3.08], [9.04, 0.36, 3.22], [6.02, 8.96, 3.3], [8.9, 6.07, 3.25], [1.7, 4.64, 4.63], [4.49, 1.8, 4.72], [1.7, 10.55, 4.8], [4.35, 7.59, 4.74], [7.54, 4.63, 4.7], [10.33, 1.83, 4.72], [7.65, 10.54, 4.63], [10.32, 7.57, 4.68], [0.06, 0.31, 6.17], [3.06, 3.22, 6.16], [0.12, 6.13, 6.12], [3.05, 9.08, 6.23], [6.06, 0.24, 6.14], [8.94, 3.23, 6.19], [6.0, 6.13, 6.17], [8.98, 9.07, 6.14], [1.69, 1.76, 7.63], [4.41, 4.67, 7.65], [1.67, 7.6, 7.65], [4.44, 10.56, 7.64], [7.61, 1.73, 7.65], [10.35, 4.69, 7.62], [7.6, 7.63, 7.62], [10.33, 10.55, 7.62], [0.08, 3.21, 9.11], [3.05, 0.28, 9.09], [0.06, 9.08, 9.1], [3.05, 6.14, 9.1], [6.01, 3.21, 9.11], [8.98, 0.26, 9.1], [6.01, 9.08, 9.12], [8.98, 6.16, 9.07], [1.66, 4.71, 10.57], [4.41, 1.74, 10.57], [1.66, 10.56, 10.55], [4.43, 7.58, 10.57], [7.62, 4.7, 10.55], [10.35, 1.72, 10.58], [7.61, 10.54, 10.58], [10.34, 7.59, 10.58], [0.09, 0.26, 12.08], [3.03, 3.23, 12.0], [0.09, 6.15, 12.09], [3.01, 9.05, 11.97], [6.05, 0.31, 12.03], [8.99, 3.24, 12.01], [6.05, 6.15, 12.08], [8.96, 9.05, 12.03], [1.66, 1.82, 13.49], [4.42, 4.66, 13.49], [1.67, 7.66, 13.55], [4.4, 10.52, 13.36], [7.63, 1.82, 13.49], [10.36, 4.65, 13.55], [7.65, 7.6, 13.58], [10.32, 10.49, 13.5], [0.09, 3.23, 15.1], [3.08, 0.28, 14.76], [-0.04, 9.01, 15.07], [3.06, 6.13, 14.93], [5.97, 3.21, 15.01], [8.99, 0.3, 14.89], [5.99, 9.15, 14.9], [9.02, 6.08, 15.07], [1.77, 4.72, 16.49], [4.51, 1.48, 16.34], [1.61, 10.72, 16.22], [4.51, 7.57, 16.38], [7.64, 4.56, 16.53], [10.37, 1.6, 16.49], [7.46, 10.77, 16.31], [10.39, 7.45, 16.68], [0.42, 0.51, 18.01], [3.08, 2.92, 17.64], [0.51, 6.2, 18.31], [2.91, 9.06, 17.41], [6.1, 0.4, 18.28], [8.87, 2.83, 18.01], [6.42, 6.46, 17.8], [8.77, 9.11, 17.5], [1.54, 8.01, 18.16], [7.39, 8.17, 18.39], [1.63, 2.14, 18.59], [7.85, 1.5, 18.93], [-0.18, 0.03, 19.93], [4.35, 3.34, 18.95], [0.74, 4.63, 19.76], [2.85, 10.02, 19.09], [4.37, 0.71, 19.6], [9.64, 3.72, 19.02], [6.08, 5.84, 19.79], [8.77, 10.16, 19.12], [8.32, 4.76, 30.44], [1.5, 4.64, 31.07], [2.17, -0.96, 31.24], [8.3, -0.58, 31.54], [1.74, 2.13, 29.91], [4.14, 3.25, 30.69], [-0.38, 7.2, 29.68], [4.2, 9.38, 30.57], [6.54, 0.3, 29.84], [10.9, 2.68, 30.55], [6.19, 7.12, 29.75], [10.45, 8.79, 31.18], [10.27, 3.37, 25.8], [6.75, 15.44, 21.91], [8.98, 5.18, 24.24], [17.16, 6.82, 24.73], [12.12, 13.21, 25.23], [2.63, 2.94, 21.09], [19.86, 15.99, 28.72], [9.93, 7.4, 22.47], [-8.46, 6.03, 19.52], [6.02, 12.84, 22.61], [6.56, 14.44, 23.36], [10.01, 8.49, 29.45], [24.07, 9.05, 22.53], [16.72, 15.43, 27.73], [13.23, 8.99, 19.6], [12.25, 10.41, 28.6], [13.03, 2.97, 20.08], [1.82, -1.41, 24.06], [-1.52, 3.29, 21.95], [14.49, -6.63, 27.01], [7.38, 0.2, 21.92], [4.19, 4.76, 23.7], [-3.29, 4.15, 25.72], [7.31, 5.99, 24.04], [-5.58, 4.64, 28.48], [3.84, -5.18, 23.8], [10.99, 4.92, 22.23], [14.27, 1.5, 27.12], [11.45, 3.67, 27.1], [9.78, 0.51, 26.29], [10.9, -0.31, 23.01], [6.83, 4.79, 25.24], [14.91, -1.26, 29.75], [11.54, 9.35, 19.85], [12.91, 13.81, 23.79], [8.89, 24.65, 23.95], [20.6, 14.44, 28.52], [2.43, 8.98, 25.09], [18.16, 13.96, 20.9], [13.06, 5.11, 24.72], [-2.96, -4.26, 28.46], [6.23, 6.72, 21.36], [14.0, -6.08, 21.99], [2.63, 19.85, 27.59], [7.22, 19.96, 21.19], [8.53, 8.55, 22.49], [8.47, 9.53, 29.49], [4.78, 4.03, 21.38], [7.24, 9.3, 19.76], [10.85, 9.46, 28.2], [0.77, 1.06, 26.84], [4.07, 10.8, 20.15], [10.31, -5.71, 23.49], [8.6, 14.85, 21.5], [13.79, 6.46, 27.98], [11.82, 18.71, 20.47], [19.72, 2.52, 26.05], [13.12, 8.32, 26.21], [5.22, 8.57, 29.42], [-0.39, 0.85, 21.62], [7.64, 7.69, 23.83], [17.29, 12.14, 28.35], [2.66, 17.69, 25.25], [13.49, 3.75, 23.61], [10.32, 10.52, 26.69], [6.59, 7.48, 27.08], [7.38, 13.52, 24.59], [-9.66, 9.26, 22.47], [12.5, 15.28, 30.02], [4.62, 11.83, 26.54], [3.72, 13.22, 25.88], [1.28, 12.68, 22.38], [11.58, 2.07, 27.88], [12.33, 17.27, 21.25], [11.04, 2.33, 23.26], [-2.34, 7.57, 25.55], [16.4, 5.37, 26.9], [5.62, -5.4, 28.12], [11.04, -3.4, 21.34], [20.06, 8.95, 25.09], [9.62, 9.54, 21.4], [4.41, 14.0, 20.58], [15.07, 10.63, 21.8], [2.83, 1.29, 24.36], [-1.21, 13.12, 29.24], [15.6, 20.51, 26.21], [18.83, 0.32, 27.22], [13.85, 9.54, 28.68], [16.19, 12.95, 22.17], [5.43, 8.17, 25.89], [12.13, -0.56, 27.06], [8.09, -0.57, 29.78], [7.66, 8.85, 28.02], [6.12, 11.24, 25.86], [-1.51, 1.69, 24.91], [14.77, 19.85, 23.63], [12.14, 6.22, 28.45], [-0.01, 10.23, 23.81], [-0.07, 4.5, 28.69], [17.94, 9.71, 28.44], [18.81, 5.44, 22.35], [6.21, 12.21, 24.38], [-0.35, 2.51, 20.83], [11.16, 6.58, 27.05], [9.02, -0.25, 22.8], [14.97, 18.56, 21.0], [5.76, 10.26, 19.67], [3.74, 11.91, 29.14], [21.25, 6.67, 27.05], [2.3, -3.42, 20.95], [11.06, 9.56, 25.23], [8.63, 9.71, 26.68], [8.04, 1.48, 20.75], [20.34, 1.31, 27.38], [4.65, 14.79, 25.97], [5.07, 4.67, 25.24], [14.75, 0.37, 22.81], [10.22, 10.64, 20.13], [-0.42, -3.97, 25.7], [4.6, 4.84, 19.8], [3.12, 27.31, 28.2], [20.43, 9.96, 23.66], [11.8, 11.76, 29.72], [14.95, 4.09, 22.44], [8.73, 16.81, 27.25], [4.19, 7.57, 28.4], [18.24, 9.56, 25.4], [9.6, 12.24, 21.11], [4.58, 6.93, 21.98], [14.95, 13.71, 28.75], [11.78, 6.36, 24.44], [-2.58, 12.09, 28.85], [12.91, 4.32, 26.31], [28.63, 13.86, 28.47]]}, "run_times": ["r²SCAN relaxation (262 atoms): 176 s on 16 vCPUs (AMD EPYC).", "r²SCAN single point with a search for lower states in the DFT code (262 atoms): 114 s on 32 vCPUs (AMD EPYC).", "HSE06 relaxation (262 atoms): 330 s on 32 vCPUs (AMD EPYC).", "HSE06 single point with a search for lower states in the DFT code (262 atoms): 55 s on one H200.", "HISS single point with a search for lower states in the DFT code (262 atoms): 74 s on one H100.", "TASK single point with a search for lower states in the DFT code (262 atoms): 143 s on 32 vCPUs (AMD EPYC)."]}